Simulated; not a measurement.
{"material": "amorphous Hf₀.₆Al₀.₄O₁.₈ on Ge", "family": "amorphous insulators on silicon, germanium and other cubic channels", "design": {"channel": "Ge", "host": "Hf", "guest": "Al", "share": 0.4, "nitrogen": 0}, "what": "one cell of amorphous Hf₀.₆Al₀.₄O₁.₈", "formula": "Al16Hf24O72", "method": "Quenched from the melt with the learned potential PET-MAD, which also gave the vibrations, and relaxed with its cell in r²SCAN (our DFT code). The gap with vibrations is from one snapshot, so its difference from the gap at rest is noisy. A gap is at Γ. It passes over one filled level for every 20 anions, and up to as many empty ones that are spread over fewer than ten atoms. The optical permittivity is from r²SCAN in VASP.", "check_against_measurements": {"summary": "This method failed its check, against internal photoemission from one group on 12 channels and photoemission from seven groups on silicon. Between channels, a change in the insulator's conduction edge over the channel's valence edge was 0.68 eV off (root mean square), where 0.5 was allowed and predicting no change gives 0.70. A change of insulator was 0.69 eV off for electrons, against 0.64, and 0.87 for holes, against 0.92. Without silica, both were about twice as far off as predicting no change. Against internal photoemission, the conduction edges of insulators other than silica lay 0.5 eV too low on silicon, on average, and 0.5 eV too high on germanium. Barriers for holes were 0.7 eV too high on average, and Al₂O₃'s and HfO₂'s on silicon 0.9 to 2.3 eV too high. Nine of the alloy channels weren't compared, SiGe among them. The channel's gap, which the barrier for electrons subtracts, is unchecked, as are the density, the permittivity and the bonds.", "properties": {}}, "caveats": ["By our own rule, a cell is partly crystallised if its cations' strongest Bragg peak is over half a perfect crystal's. Glassy ones have 0.15 to 0.4 of it, and some lie between.", "The hybrid's gaps of these glasses can miss those of real films by about 2 eV either way. Silica's is 9.9 eV against a measured 8.9 (Afanas'ev and Stesmans, 2000)."], "quench_ps": 14.1, "partly_crystallised": false, "density_g_cm3": 6.984, "optical_permittivity_zz": 3.596, "gap_ev": {"r2scan": 4.588, "hse06": 5.66, "dielectric_dependent_pbe0": 6.682, "dielectric_dependent_pbe0_with_vibrations": 6.425}, "cations": {"Al": {"anions_around": 4.5, "median_bond_angstrom": 1.806}, "Hf": {"anions_around": 6.292, "median_bond_angstrom": 2.101}}, "largest_force_left_ev_angstrom": 0.035, "structure_from_learned_potential": {"lattice_angstrom": [[11.218, 0.0, 0.0], [0.0, 11.218, 0.0], [0.0, 0.0, 11.218]], "sites_fractional": [["O", 0.9636, 0.8597, 0.4687], ["O", 0.6428, 0.786, 0.3612], ["O", 0.6284, 0.0749, 0.3424], ["Hf", 0.0379, 0.5859, 0.1837], ["Al", 0.0132, 0.4107, 0.5948], ["O", 0.5581, 0.3603, 0.688], ["O", 0.7747, 0.6021, 0.3236], ["Hf", 0.3516, 0.5946, 0.8835], ["Al", 0.3438, 0.2291, 0.1142], ["O", 0.4551, 0.2902, 0.0214], ["Al", 0.3566, 0.5503, 0.2162], ["O", 0.8201, 0.0417, 0.0236], ["O", 0.8455, 0.3619, 0.889], ["Al", 0.8559, 0.3869, 0.183], ["Al", 0.7414, 0.0969, 0.6854], ["Al", 0.5786, 0.8021, 0.8328], ["Hf", 0.0221, 0.9515, 0.6195], ["O", 0.0069, 0.6646, 0.3312], ["Hf", 0.5897, 0.6064, 0.3319], ["O", 0.5958, 0.9524, 0.8865], ["O", 0.9068, 0.8352, 0.9098], ["O", 0.4115, 0.4108, 0.5202], ["Hf", 0.8201, 0.7672, 0.3832], ["Hf", 0.0622, 0.7685, 0.8562], ["O", 0.2469, 0.2938, 0.3894], ["O", 0.8735, 0.6255, 0.5203], ["O", 0.4784, 0.208, 0.4898], ["Al", 0.0139, 0.9648, 0.3341], ["O", 0.1186, 0.0245, 0.464], ["O", 0.4842, 0.7245, 0.9291], ["O", 0.8577, 0.3996, 0.5707], ["O", 0.4543, 0.9014, 0.4945], ["O", 0.7007, 0.5492, 0.6819], ["O", 0.3592, 0.9762, 0.832], ["O", 0.9983, 0.7236, 0.0704], ["Hf", 0.1832, 0.0401, 0.8549], ["Hf", 0.4485, 0.9811, 0.6671], ["O", 0.6089, 0.1153, 0.0487], ["O", 0.4748, 0.1534, 0.7369], ["O", 0.6232, 0.4547, 0.9074], ["O", 0.7324, 0.7976, 0.565], ["Al", 0.6094, 0.122, 0.486], ["O", 0.0454, 0.4005, 0.7462], ["O", 0.896, 0.8747, 0.2538], ["O", 0.6105, 0.6044, 0.1374], ["O", 0.7369, 0.1934, 0.5518], ["Hf", 0.5583, 0.436, 0.0659], ["Hf", 0.4803, 0.7479, 0.1072], ["O", 0.0829, 0.179, 0.928], ["O", 0.6189, 0.0241, 0.6113], ["Hf", 0.2797, 0.9119, 0.4403], ["O", 0.1598, 0.8681, 0.3036], ["O", 0.1199, 0.9203, 0.9814], ["O", 0.3101, 0.7951, 0.0929], ["O", 0.1958, 0.2734, 0.1461], ["Al", 0.1641, 0.3653, 0.2757], ["Al", 0.0629, 0.2712, 0.0525], ["O", 0.5289, 0.8184, 0.6876], ["Al", 0.4373, 0.2785, 0.6317], ["O", 0.1325, 0.8974, 0.7534], ["O", 0.9143, 0.2583, 0.1004], ["Hf", 0.1936, 0.3157, 0.8231], ["O", 0.6397, 0.4808, 0.4556], ["O", 0.0823, 0.4098, 0.9765], ["O", 0.0174, 0.4065, 0.2387], ["O", 0.4221, 0.5944, 0.7264], ["O", 0.4263, 0.2218, 0.2501], ["O", 0.7153, 0.724, 0.8426], ["O", 0.2972, 0.1841, 0.8881], ["O", 0.4245, 0.6803, 0.2674], ["Hf", 0.0594, 0.6846, 0.5052], ["Hf", 0.8094, 0.6942, 0.6849], ["Hf", 0.822, 0.6834, 0.9931], ["Hf", 0.5194, 0.5247, 0.6005], ["O", 0.201, 0.7855, 0.5339], ["O", 0.7559, 0.825, 0.0712], ["Al", 0.6747, 0.9599, 0.0273], ["Hf", 0.8737, 0.2353, 0.4462], ["O", 0.1127, 0.1117, 0.6946], ["Al", 0.7963, 0.4936, 0.449], ["O", 0.0597, 0.017, 0.1772], ["Al", 0.4139, 0.3224, 0.383], ["O", 0.398, 0.548, 0.0635], ["O", 0.1903, 0.6562, 0.8849], ["O", 0.4592, 0.4472, 0.2786], ["Al", 0.5753, 0.8038, 0.5209], ["Hf", 0.507, 0.0593, 0.2221], ["O", 0.8198, 0.3667, 0.3391], ["Hf", 0.2302, 0.9367, 0.1522], ["O", 0.3089, 0.043, 0.5707], ["O", 0.5103, 0.6633, 0.4914], ["O", 0.0369, 0.2736, 0.5157], ["O", 0.7078, 0.3429, 0.1153], ["O", 0.3585, 0.9784, 0.284], ["O", 0.5531, 0.9093, 0.1276], ["O", 0.9857, 0.7566, 0.6768], ["Hf", 0.7097, 0.3914, 0.7675], ["O", 0.8778, 0.5312, 0.1053], ["O", 0.9253, 0.604, 0.8514], ["O", 0.2777, 0.2825, 0.6603], ["Hf", 0.1912, 0.1803, 0.5395], ["Hf", 0.4638, 0.1129, 0.9126], ["Al", 0.9715, 0.4543, 0.8766], ["O", 0.1001, 0.5205, 0.5347], ["O", 0.7186, 0.1927, 0.8119], ["O", 0.874, 0.0181, 0.6754], ["Hf", 0.7713, 0.2147, 0.9942], ["O", 0.2087, 0.5162, 0.238], ["O", 0.3114, 0.426, 0.8661], ["O", 0.3548, 0.0733, 0.076], ["O", 0.9197, 0.0925, 0.3699], ["Hf", 0.9411, 0.9154, 0.0803]]}, "structure_after_r2scan": {"lattice_angstrom": [[11.285, -0.005, 0.111], [-0.005, 11.255, -0.046], [0.111, -0.046, 10.985]], "sites_fractional": [["O", 0.9674, 0.854, 0.4681], ["O", 0.648, 0.7845, 0.3586], ["O", 0.631, 0.0835, 0.3371], ["Hf", 0.0422, 0.5825, 0.1701], ["Al", 0.0131, 0.4082, 0.5968], ["O", 0.5562, 0.3611, 0.6919], ["O", 0.7762, 0.597, 0.3229], ["Hf", 0.3453, 0.6025, 0.8886], ["Al", 0.343, 0.2312, 0.1094], ["O", 0.4599, 0.2906, 0.0171], ["Al", 0.3587, 0.5523, 0.2202], ["O", 0.8193, 0.0444, 0.0228], ["O", 0.8471, 0.3533, 0.8818], ["Al", 0.8548, 0.3887, 0.186], ["Al", 0.7334, 0.0914, 0.689], ["Al", 0.5787, 0.8052, 0.8318], ["Hf", 0.0174, 0.9516, 0.62], ["O", 0.0077, 0.6608, 0.3225], ["Hf", 0.5934, 0.6033, 0.332], ["O", 0.5988, 0.9554, 0.8841], ["O", 0.9047, 0.8359, 0.9041], ["O", 0.4116, 0.4123, 0.5236], ["Hf", 0.8233, 0.7626, 0.3824], ["Hf", 0.0611, 0.7707, 0.855], ["O", 0.2468, 0.2968, 0.3926], ["O", 0.8762, 0.6193, 0.5203], ["O", 0.4776, 0.2094, 0.4879], ["Al", 0.0151, 0.9606, 0.3348], ["O", 0.1188, 0.0204, 0.4644], ["O", 0.4817, 0.7292, 0.9281], ["O", 0.8549, 0.3981, 0.5853], ["O", 0.4538, 0.8964, 0.4892], ["O", 0.698, 0.5495, 0.6812], ["O", 0.3584, 0.9794, 0.8312], ["O", 0.9921, 0.7237, 0.0655], ["Hf", 0.1834, 0.0442, 0.8529], ["Hf", 0.4461, 0.9802, 0.6631], ["O", 0.6084, 0.1163, 0.0537], ["O", 0.4747, 0.1525, 0.7309], ["O", 0.6345, 0.4514, 0.9039], ["O", 0.7361, 0.7942, 0.5665], ["Al", 0.6095, 0.1269, 0.4848], ["O", 0.0512, 0.4033, 0.7485], ["O", 0.8974, 0.8737, 0.2539], ["O", 0.618, 0.6103, 0.1295], ["O", 0.7319, 0.1976, 0.5604], ["Hf", 0.5612, 0.4387, 0.0606], ["Hf", 0.4819, 0.7506, 0.1095], ["O", 0.0869, 0.1842, 0.9332], ["O", 0.618, 0.0201, 0.6036], ["Hf", 0.2797, 0.9063, 0.4383], ["O", 0.1591, 0.8654, 0.3003], ["O", 0.1195, 0.9211, 0.9794], ["O", 0.3109, 0.7943, 0.0927], ["O", 0.1973, 0.2769, 0.1471], ["Al", 0.1648, 0.3701, 0.2801], ["Al", 0.0607, 0.2764, 0.0613], ["O", 0.529, 0.82, 0.6856], ["Al", 0.4362, 0.2808, 0.6325], ["O", 0.1327, 0.8991, 0.7495], ["O", 0.9105, 0.2583, 0.1033], ["Hf", 0.1964, 0.3214, 0.8304], ["O", 0.64, 0.4752, 0.455], ["O", 0.077, 0.4158, 0.9833], ["O", 0.0199, 0.4052, 0.2344], ["O", 0.4141, 0.5993, 0.7275], ["O", 0.4236, 0.2249, 0.248], ["O", 0.7119, 0.7253, 0.845], ["O", 0.2993, 0.188, 0.8906], ["O", 0.4277, 0.6813, 0.2715], ["Hf", 0.0626, 0.6794, 0.4996], ["Hf", 0.8116, 0.6901, 0.6881], ["Hf", 0.815, 0.6825, 0.9968], ["Hf", 0.519, 0.5259, 0.6062], ["O", 0.2083, 0.7714, 0.5258], ["O", 0.7555, 0.8297, 0.0735], ["Al", 0.6756, 0.9629, 0.028], ["Hf", 0.8736, 0.2299, 0.4526], ["O", 0.1084, 0.1114, 0.6949], ["Al", 0.7958, 0.4909, 0.4529], ["O", 0.0591, 0.018, 0.1785], ["Al", 0.4135, 0.3246, 0.3831], ["O", 0.4036, 0.5522, 0.0648], ["O", 0.1809, 0.652, 0.8903], ["O", 0.4618, 0.4497, 0.2789], ["Al", 0.5796, 0.805, 0.5193], ["Hf", 0.5053, 0.0638, 0.2219], ["O", 0.8261, 0.3636, 0.3459], ["Hf", 0.2302, 0.9379, 0.1492], ["O", 0.3073, 0.0409, 0.5684], ["O", 0.518, 0.6622, 0.494], ["O", 0.0345, 0.2693, 0.5189], ["O", 0.7063, 0.3477, 0.1205], ["O", 0.3552, 0.9803, 0.2827], ["O", 0.5526, 0.9113, 0.1285], ["O", 0.9887, 0.7535, 0.6747], ["Hf", 0.7169, 0.3841, 0.7528], ["O", 0.8792, 0.5284, 0.1027], ["O", 0.9151, 0.5996, 0.8487], ["O", 0.277, 0.28, 0.6625], ["Hf", 0.1909, 0.178, 0.5399], ["Hf", 0.4674, 0.1169, 0.9108], ["Al", 0.9674, 0.4534, 0.8788], ["O", 0.0967, 0.513, 0.5229], ["O", 0.7079, 0.1892, 0.8161], ["O", 0.8691, 0.0202, 0.6761], ["Hf", 0.769, 0.2172, 0.9965], ["O", 0.2108, 0.5178, 0.2374], ["O", 0.3122, 0.432, 0.8743], ["O", 0.3572, 0.0747, 0.0739], ["O", 0.9183, 0.0854, 0.3796], ["Hf", 0.9387, 0.9181, 0.0783]]}, "run_times": ["r²SCAN and HSE06 on the channel's crystal in our DFT code (8 atoms): 44 s on 16 vCPUs (Intel Xeon).", "melt, quench and vibrations of the glass with PET-MAD, 6 runs (112 atoms): 1,629 to 2,533 s each on 4 vCPUs (AMD EPYC).", "r²SCAN relaxation of the glass in our DFT code, 6 runs (112 atoms): 223 to 724 s each on 16 vCPUs (AMD EPYC, Intel Xeon).", "levels of the glass in our DFT code, once with HSE06 and twice with dielectric-dependent PBE0, 6 runs (112 atoms): 414 to 774 s each on 16 vCPUs (AMD EPYC, Intel Xeon).", "melt and quench of the insulator on the channel with PET-MAD, 10 runs (230 atoms): 593 to 1,357 s each on 16 vCPUs (AMD EPYC, Intel Xeon).", "r²SCAN relaxation of the stack in our DFT code, 10 runs (230 atoms): 301 to 715 s each on 16 vCPUs (AMD EPYC, Intel Xeon)."]}